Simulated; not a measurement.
{"formula": "Ba3Lu2O7", "space_group": "I4/mmm", "property": "plasma frequency and Fermi velocity", "method": {"name": "r²SCAN", "program": "The DFT code and BoltzTraP2 26.3.1", "known_error": "In our tests on 28 metals, its plasma frequencies missed the measured ones by 13% in the median and were mostly too high, most of all in the magnets Fe and FeSn, at 1.7 and 2.6 times the measured."}, "notes": ["BoltzTraP2 interpolated the bands from 244 irreducible k-points. The sums over the Fermi surface are at 300 K, without spin–orbit coupling. The plasma frequency is Drude's, unscreened. All electrons are taken to have one mean free path λ, which isn't calculated. Correlations that make electrons heavier are left out.", "These are the figures of the magnetic order that is given, and can change much with that order.", "The remaining notes are on the crystal's structure and ground state.", "Without a U, r²SCAN can turn an insulating oxide or halide with moments into a metal.", "r²SCAN can give a metal moments that are too large, or that the real one lacks, and can choose the wrong order."], "caution": "The crystal's structure or ground state is in some doubt; see the notes after the results.", "values": {"plasma_frequency_eV": 2.08, "rms_fermi_velocity_1e5_m_per_s": 3.2, "resistivity_times_mean_free_path_1e-16_ohm_m2": 42.6, "lowest_plasma_frequency_eV": 0.45, "highest_plasma_frequency_eV": 2.52, "resistivity_times_mean_free_path_along_best_axis_1e-16_ohm_m2": 30.0, "resistivity_times_mean_free_path_along_worst_axis_1e-16_ohm_m2": 278, "spin_polarisation_of_current_percent": -99}, "structure": {"cell": {"a": 4.283, "c": 21.842}, "sites": [["Ba", "2a", 0, 0, 0], ["Ba", "4e", 0, 0, 0.1843], ["Lu", "4e", 0, 0, 0.4019], ["O", "2b", 0, 0, 0.5], ["O", "4e", 0, 0, 0.3031], ["O", "8g", 0, 0.5, 0.0976]], "relaxed_in": "r²SCAN", "starting_structure": "a calculated one from the Alexandria database"}, "ground_state": {"method": "r²SCAN", "program": "dft", "energy_above_hull_meV_per_atom": 71, "magnetic_order": "ferromagnetic", "kind_of_order_is_decided_in_this_method": false}, "notes_on_the_results": {"notes": ["The plasma frequency is 2.52 eV in the ab plane and 0.45 along c, with a root mean square of 2.08.", "The resistivity times λ is 30.0 × 10⁻¹⁶ Ω m² in the ab plane and 278 along c, with a harmonic mean of 42.6.", "The mean plasma frequency is 0.16 eV for the majority spin and 2.07 eV for the minority spin, which add in squares. In these sums the two spins have 0.01 and 0.26 states per eV and atom, with root-mean-square velocities of 1.14 and 3.27 × 10⁵ m/s. With one relaxation time, the current's spin polarisation is 99%, in favour of the minority spin.", "The remaining notes are on the crystal's structure and ground state.", "The magnetic order is undecided, since the lowest states are too close to rank with confidence.", "Its largest moments lie on anions, and r²SCAN could have missed a gap that needs a distortion, or an order of the orbitals or charges."]}, "run_times": {"this_property": ["r²SCAN single point with band energies, 5 runs (12 atoms, 512 k-points, spin-polarised): from 17 s (bands at 60 k-points) to 37 s (bands at 320 k-points) on 16 vCPUs (AMD EPYC), summing to 2.3 min.", "BoltzTraP2, band interpolation and Boltzmann transport, 3 runs (12 atoms, 12 bands): from 4 s (60 irreducible k-points) to 5 s (244 irreducible k-points) on 4 vCPUs (Intel Xeon), summing to 13 s.", "Together these used 38 vCPU-minutes."]}}